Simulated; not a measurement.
{"formula": "SiO2", "space_group": "Cc", "property": "lattice thermal conductivity", "of": {"temperature_K": 300}, "method": {"name": "the phonons' Boltzmann equation with three-phonon, four-phonon and isotope scattering, and wave-like tunnelling between branches, on forces from r²SCAN", "program": "The DFT code, phono3py 4.13 and FourPhonon 1.3, with our own scripts for the force constants", "known_error": "In our tests near 300 K, some in PBEsol, crystals that were too anharmonic for this method or had imaginary modes came out at 0.3 to 4 times the measured value."}, "notes": ["An element's sites are numbered in the order in which the structure lists them.", "Wavevectors q are in the reciprocal axes of the conventional cell.", "The remaining notes are on the crystal's structure and ground state.", "The gap in r²SCAN is typically 20 to 30% too narrow, by our tests."], "caution": "Some of these results are doubtful; see the notes after them.", "values": {"conductivity_W_per_m_K": null}, "structure": {"cell": {"a": 5.053, "b": 8.613, "c": 8.282, "beta": 91.94}, "sites": [["Si", "4a", 0, 0.1262, 0], ["Si", "4a", 0.0026, 0.2096, 0.6257], ["O", "4a", 0.2995, 0.1562, 0.0661], ["O", "4a", 0.301, 0.2705, 0.6041], ["O", "4a", 0.4402, 0.4433, 0.0183], ["O", "4a", 0.4624, 0.328, 0.313]], "relaxed_in": "r²SCAN", "starting_structure": "a calculated one from the Materials Project"}, "ground_state": {"method": "r²SCAN", "program": "dft", "energy_above_hull_meV_per_atom": 8, "magnetic_order": "none"}, "notes_on_the_results": {"notes": ["The conductivity isn't settled, since at 300 K the calculated widths of its phonons are on average 19.5% of their frequencies, counting none as over 100%, and we trust this perturbation theory only up to 8%. Without four-phonon scattering, whose calculated rates are unsure once they are so high, the mean width would be 10.9%. The fitted force constants give no imaginary phonon.", "The solution itself came to 2.16 W/(m K), as a mean over directions. That and the figures below may be far off, and count as no values. In our tests, crystals that were too anharmonic mostly came out at 0.4 to 0.9 times their measured conductivities, but CuI at 4 times. The force constants were fitted to the forces in 142 randomly displaced supercells, with Born charges found by perturbation theory with r²SCAN.", "By direction, the solution came to 2.01 W/(m K) along a, 1.99 along b and 2.47 along c.", "The heat capacity is 1.64 MJ/(m³ K). In displacements as large as classical thermal motion's, the cubic forces are 13% of the harmonic ones. The strongest bonds set that figure, which says little of a loosely held atom. Over all the modes, most of which carry little heat, the phonons' widths are on average 19.5% of their frequencies, and would be 10.9% without four-phonon scattering. Four-phonon collisions make 32% of the scattering of those that carry the heat.", "Half of the heat is carried by phonons below 228 cm⁻¹, and nine tenths below 652, in a spectrum that reaches 1277 and whose widest gap runs from 829 to 1081. Half is carried by free paths of over 0.93 nm, in modes that hold 15% of the heat capacity. Half is carried by phonons that are faster than 3.9 km/s, and half by those that live longer than 0.24 ps. These medians follow whichever modes still carry the heat, so more scattering can raise them.", "By frequency, in steps of 100 cm⁻¹ from zero, the shares of the heat are 17, 26, 22, 9, 3, 9 and 9%, with 4% above 700. By branch, counted from the lowest at each wavevector, the first 6 carry 5, 6, 9, 7, 8 and 7%, and the other 30 together 58%.", "These are the 8 modes with the largest shares of the heat on this mesh of 770 wavevectors, each with its number of equivalent wavevectors, its frequency, speed and lifetime, and their joint share: branch 3 at q = (0, 1/5, 1/7), ×4, 47 cm⁻¹, 5.0 km/s, 0.58 ps, 0.3%; branch 2 at q = (1/11, 0, 0), ×2, 20 cm⁻¹, 3.7 km/s, 1.8 ps, 0.3%; branch 1 at q = (3/11, 3/5, −3/7), ×4, 27 cm⁻¹, 6.8 km/s, 0.34 ps, 0.2%; branch 4 at q = (2/11, 2/5, 1/7), ×4, 99 cm⁻¹, 5.2 km/s, 0.49 ps, 0.2%; branch 1 at q = (0, 1/5, 0), ×2, 23 cm⁻¹, 3.2 km/s, 1.2 ps, 0.2%; branch 7 at q = (3/11, 3/5, −2/7), ×4, 207 cm⁻¹, 6.0 km/s, 0.37 ps, 0.2%; branch 7 at q = (3/11, 3/5, −3/7), ×4, 208 cm⁻¹, 6.1 km/s, 0.36 ps, 0.2%; branch 1 at q = (4/11, 2/5, 2/7), ×4, 3 cm⁻¹, 15 km/s, 0.05 ps, 0.2%. The modes nearest Γ also stand for the longer waves that the mesh misses, so their shares, and those of the lowest frequencies, depend on the mesh. The four-phonon rates are sampled at random, so the lifetime and share of a mode that is scattered mostly that way can be far off.", "It would be 34% higher without four-phonon scattering, the same with one isotope of each element, and the same by relaxation times, which treat every collision as resisting the flow. Tunnelling between modes gives 59% of it, or 1.3 W/(m K), which is left out of the shares of the heat above. In grains of 100 nm, whose walls scatter every phonon, it is 2.15 W/(m K), or 100% as much. Of the heat in those grains, tunnelling aside, half is carried below 228 cm⁻¹ and nine tenths below 651, and the lowest three branches carry 20%. With the bulk crystal's tunnelling, the conductivity within such a grain is 2.00 W/(m K) along a, 1.99 along b and 2.46 along c. Tunnelling isn't calculated again for the mean values without four-phonon scattering, with one isotope of each element and in grains, but is held at 1.3 W/(m K).", "By the fitted force constants, the lowest optical mode at Γ is 43 cm⁻¹, with 75% of its kinetic energy on O (34% on O3 and 22% on O2) and 25% on Si (14% on Si2 and 10% on Si1); and the lowest mode of the waves that double the cell, at q = (1/2, 1/2, 1/2), is 17 cm⁻¹, with 73% of its kinetic energy on O (34% on O4 and 14% on O1) and 27% on Si (14% on Si1 and 13% on Si2). Under 40 cm⁻¹ the fit can be off by tens of cm⁻¹, and can hide a weak instability.", "At 300 K its phonons are strongly damped. Heat then also shifts their frequencies, which is left out, and can change the value by a third or more. The widths and the four-phonon share may be too high, and the conductivity too low, since the crystal has stiff bonds, with phonons up to 1277 cm⁻¹, and where such bonds swing, as in a molecular ion, this method can overstate four-phonon scattering.", "In its harmonic spectrum, by frozen waves, a mode at Γ or on the zone's boundary is too soft, beside the calculation's noise, to be sure of its frequency or that it's real.", "The remaining notes are on the crystal's structure and ground state.", "The crystal lies 8 meV per atom above another structure of this formula, a measured one (COD 9005017) in space group P3_221."]}, "run_times": {"this_property": ["Drawing of randomly displaced supercells: 2 s on 4 vCPUs (AMD EPYC).", "r²SCAN single point, 84 runs: from 7 s (36 atoms, 6 k-points) to 20 s (48 atoms, 6 k-points) on 4 vCPUs (AMD EPYC), summing to 19 min.", "r²SCAN single point, 62 runs: from 6 s (48 atoms, 2×2×2 k-mesh) to 18 s (60 atoms, 6 k-points) on 16 vCPUs, summing to 9.1 min.", "r²SCAN DFPT permittivity and Born charges with their ground state (12 atoms, 48 k-points, further k-points of its own for the field's response): 12 s on 16 vCPUs (AMD EPYC).", "phono3py and FourPhonon, phonon Boltzmann transport with three-phonon scattering and randomly sampled four-phonon processes, after a fit of force constants to given forces (12 atoms, 770 three-phonon q-points): 6.8 min on 16 vCPUs (Intel Xeon).", "Together these used 5.5 vCPU-hours."]}}